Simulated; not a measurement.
{"formula": "KAg2RhCl8", "space_group": "P-1", "property": "refractive index and optical absorption", "method": {"name": "r²SCAN+rVV10 by independent particles, moved to HSE06's gap, without excitons, local fields, phonons or spin–orbit coupling", "program": "dft", "known_error": "Our tests don't cover a spectrum that fails its checks."}, "notes": ["The remaining notes are on the crystal's structure and ground state.", "r²SCAN+rVV10 can choose the wrong magnetic order, or give one to a crystal that really has none."], "caution": "Some of these results are doubtful; see the notes after them.", "structure": {"cell": {"a": 6.296, "b": 6.403, "c": 8.334, "alpha": 73.65, "beta": 64.75, "gamma": 69.45}, "sites": [["K", "1a", 0, 0, 0], ["Ag", "2i", 0.4582, 0.3996, 0.2482], ["Rh", "1b", 0, 0, 0.5], ["Cl", "2i", 0.1998, 0.6834, 0.6508], ["Cl", "2i", 0.1963, 0.2225, 0.536], ["Cl", "2i", 0.2323, 0.4843, 0.0482], ["Cl", "2i", 0.3258, 0.9043, 0.2323]], "relaxed_in": "r²SCAN+rVV10", "starting_structure": "a calculated one from the Alexandria database"}, "values": {"refractive_index_at_589_nm": null, "onset_of_direct_absorption_at_1_per_μm_eV": null}, "ground_state": {"method": "r²SCAN+rVV10", "program": "dft", "energy_above_hull_meV_per_atom": 71, "magnetic_order": "antiferromagnetic"}, "notes_on_the_results": {"notes": ["The unshifted direct gap is under 0.15 eV. The dipoles grow as one over that gap, and a shift doesn't shrink them, so the absorption near the edge can be far too high. So none of the figures in these notes is given as a value.", "Optical spectrum by independent particles, in the DFT code with r²SCAN+rVV10, without excitons, local fields, phonons or spin–orbit coupling. Every transition is moved up by 0.87 eV, which makes the least direct gap 0.98 eV, as in HSE06. The band gap in HSE06 is 0.95 eV, and without phonons nothing is absorbed between the two.", "The transition across r²SCAN+rVV10's least direct gap is weak: its Kane energy 2|p|²/m is 0.07 eV, as a mean over polarisations. No transition at that point up to 3.0 eV higher has a mean Kane energy of 1 eV. But absorption is strong just above that gap, from transitions at other k-points, so this one doesn't describe the edge, which is given no Kane energy.", "Averaged over polarisations, absorption reaches 1 per μm (10⁴ cm⁻¹) at 0.98 eV, which is 0.03 eV above the band gap of 0.95 eV, and 10 per μm at 0.99 eV. At 589 nm (2.10 eV) it is 22 per μm.", "Some polarisation reaches 1 per μm at 0.98 eV, and at 1.16 eV all of them do, a spread of 0.19 eV. The first polarisation lies at 12° from a and the last at 36° from b, 89° apart.", "Up to 8 eV, the mean ε₂, smoothed by 0.1 eV, has peaks of 21 at 1.4 eV, 2.8 at 3.3 eV, 3.4 at 4.4 eV and 2.8 at 5.8 eV.", "With the ions held, the mean permittivity is 10.79 in the static limit, for a long-wave index of 3.28 and a birefringence of 1.941. At 589 nm the mean refractive index is 1.73 (0.86 at 38° from a, 1.87 at 25° from b and 2.49 at 48° from c), with a birefringence of 1.629. That photon's energy lies above the direct gap, so the index there is the real part of a complex one, and can change fast with the wavelength. The mean index doesn't rise from 656 nm to 486, where it is 1.93 and 1.40, so it has no Abbe number.", "Sunlight (AM1.5G) offers 51.1 mA/cm² above the band gap of 0.95 eV, of which a film 500 nm thick on a mirror, with no reflection at its front, absorbs 49.5. With only the radiative loss of a perfect absorber with that gap, the film's efficiency would be 30.0%.", "The shift exceeds the gap that it corrects, so the strength of the absorption near the edge is uncertain. In a magnet one shift for all transitions is crude, and those within an ion's own shell, which colour many such crystals, are missing.", "The remaining notes are on the crystal's structure and ground state.", "The crystal's relaxation moved far from the starting structure.", "In r²SCAN+rVV10, a gap as narrow as this crystal's is often half the real one, or less."]}, "run_times": {"this_property": ["HSE06 single point with band energies, 2 runs (24 atoms, 18 k-points, spin-polarised): 68 s (bands at 7 k-points) and 2.0 min (bands at 9 k-points) on 32 vCPUs (Intel Xeon).", "PBEsol+U single point (24 atoms, 6 k-points, spin-polarised): 15 s on 4 vCPUs (Intel Xeon).", "HSE06 single point (24 atoms, 18 k-points, spin-polarised): 63 s on 32 vCPUs (Intel Xeon).", "r²SCAN+rVV10 single point with independent-particle optics (24 atoms, 192 k-points, 234 bands, k·p interpolation between the k-points, spin-polarised): 11 min on 16 vCPUs (Intel Xeon).", "r²SCAN+rVV10 single point with independent-particle optics (24 atoms, 192 k-points, 1 k-point for the optics, 40 empty bands, spin-polarised): 3.4 min on 16 vCPUs (Intel Xeon).", "Together these used 6.0 vCPU-hours."]}}